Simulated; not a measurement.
{"formula": "Y2(CO3)2(C2O4)·2H2O", "space_group": "Cmcm", "property": "surface energy and band edges", "of": {"face": "(1 1 0)", "termination": "half a plane of O4H4, with C at 0.59 Å beneath it as cut"}, "method": {"name": "r²SCAN+rVV10 on a slab", "program": "dft"}, "notes": ["The cut leaves half of one plane on each side, and a face that ends in a whole plane can have very different values.", "The slab is bare and stoichiometric. A learned potential (PET-OMat) chose its cut and starting positions, from which r²SCAN+rVV10 relaxed it.", "The remaining notes are on the crystal's structure and ground state.", "The gap in r²SCAN+rVV10 is typically 20 to 30% too narrow, by our tests."], "caution": "Some of these results are doubtful; see the notes after them.", "values": {"surface_energy_J_per_m2": null, "ionisation_energy_eV": null, "electron_affinity_eV": null}, "structure": {"cell": {"a": 14.932, "b": 7.771, "c": 9.49}, "sites": [["Y", "8e", 0.2076, 0, 0], ["H", "16h", 0.1001, 0.3954, 0.0042], ["C", "8f", 0, 0.099, 0.0069], ["C", "8g", 0.2241, 0.8071, 0.25], ["O", "8e", 0.3638, 0, 0], ["O", "8g", 0.1784, 0.9485, 0.25], ["O", "16h", 0.075, 0.171, 0.0118], ["O", "16h", 0.2468, 0.2548, 0.6309]], "relaxed_in": "r²SCAN+rVV10", "starting_structure": "a calculated one from the Materials Project", "slab": {"atoms": 88, "thickness_A": 13.8, "surface_cell": {"a": 8.42, "b": 9.49, "gamma": 90.0}}}, "ground_state": {"method": "r²SCAN+rVV10", "program": "dft", "energy_above_hull_meV_per_atom": 4, "magnetic_order": "none"}, "notes_on_the_results": {"notes": ["More than 3.5 Å below the face, neighbouring atoms move 0.5 Å against each other as the slab relaxes, so it may no longer be a piece of this crystal. So its figures are unreliable, and none is given as a value.", "The cut breaks 5.0 Y–O (2.37 Å) bonds per nm², besides 5.0 H···O (1.79 Å) hydrogen bonds, for the two new faces together.", "The remaining notes are on the crystal's structure and ground state.", "The crystal's relaxation began in space group C222_1 with 44 atoms in the primitive cell, and ended within 0.03 Å of the higher symmetry of space group Cmcm."], "on_the_method": {"known_error": "None applies, since it gives no value."}}, "run_times": {"this_property": ["The learned potential PET-OMat, first guess at the structure, which DFT may not use (44 atoms): 12 s on 4 vCPUs (AMD EPYC).", "The learned potential PET-OMat, screening and relaxations of candidate slabs, 6 runs: from 11 s (at most 128 atoms) to 19 min (at most 200 atoms, 8 faces) on 16 vCPUs (AMD EPYC), summing to 50 min.", "r²SCAN+rVV10 relaxation in a fixed cell, 4 runs (4 k-points, cell with vacuum): from 24 s (88 atoms, 7 steps) to 5.7 min (176 atoms, 15 steps) on 16 vCPUs, summing to 9.1 min.", "r²SCAN+rVV10 single point, 8 runs: from 7 s (44 atoms, 32 k-points) to 3.2 min (220 atoms, 6 k-points, cell with vacuum) on 16 vCPUs, summing to 6.5 min.", "r²SCAN+rVV10 single point with band energies, 2 runs: 7 s (44 atoms, 3×3×3 k-mesh, bands at 1 k-point) and 3.1 min (220 atoms, 6 k-points, bands at 12 k-points, cell with vacuum) on 16 vCPUs (Intel Xeon).", "r²SCAN+rVV10 single point with band energies (44 atoms, 16 k-points, bands at 1 k-point): 26 s on 4 vCPUs (Intel Xeon).", "HSE06 single point with band energies (44 atoms, 16 k-points, bands at 1 k-point): 41 s on 16 vCPUs (Intel Xeon).", "HSE06 single point (132 atoms, 2 k-points, cell with vacuum): 1.8 min on 16 vCPUs (AMD EPYC).", "Together these used 19 vCPU-hours.", "These runs were for 3 cuts of its faces together."]}}